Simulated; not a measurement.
{"material": "amorphous SiO₂/largely crystalline HfO₂ with an oxide layer of 75% Pa and 25% Nb", "family": "dipole layers between amorphous silica and largely crystalline hafnia", "design": {"dopant": "Nb", "codopant": "Pa", "share": 75}, "added_cations_1e14_per_cm2": {"Nb": 1.81, "Pa": 5.44}, "method": "Learned potentials made this structure. NEP89 quenched the two films, and PET-MAD relaxed them, and then, with every mass set to 25 u, melted the middle of the stack at 5000 K, held it at 3200 K for 4.5 ps, cooled it to 1400 K in 9 ps and then to 100 K, and relaxed it. r²SCAN at 500 eV (PAW, Γ point, dipole correction) then relaxed it for up to 12 steps, towards 0.12 eV/Å. Atoms tagged 0 stayed where the potentials put them, and those tagged 2 moved as one body. The undoped stacks' and crystalline oxides' values were calculated beforehand in the DFT code, with the same PAW files. A threshold shift is the vacuum step of a blank, which is the same stack with a layer of HfO₂, less this stack's.", "check_against_measurements": "This method missed its check: for six elements, differences between mean shifts were 0.32 V off, where 0.25 was allowed and predicting no change gives 0.44. That supports a large change's direction, and not its size. The other quantities are unchecked. No measured shift was compared for Nb. No measured shift was compared for Pa.", "limits": "There is no silicon channel, gate metal or fixed charge, and the layer was put at the interface by hand. The potentials have no explicit long-range electrostatics. PET-MAD's energies favour large dipoles more than r²SCAN's do, so it probably exaggerates differences between layers. The slab's free faces can set its gap. The melt's height is fixed by an assumed volume for each oxide, which the added thickness mostly repeats.", "note": "This is one small glass. Its step scatters from glass to glass by 0.6 to 1.2 V, depending on the layer, so only the mean of many is a prediction. A state's shares are as the DFT code divides it among the atoms, and another division would give other shares.", "zero_of_the_shifts": "The blank only adds HfO₂ to HfO₂, which should shift nothing, yet its vacuum step lies 0.26 ± 0.05 V from that of the stack with no layer, for an unknown cause. So the zero of these shifts is unsure by about that much, and those from the blank were mostly more negative than the measured ones. This layer's mean shift is negative from the blank and positive from the stack with no layer, so the calculation doesn't show which way it moves a threshold.", "threshold_shift_of_all_cells_V": {"mean": -0.155, "standard_error": 0.06, "cells": 128, "mean_from_the_stack_with_no_layer": 0.11}, "r2SCAN": {"vacuum_step_hafnia_less_silica_eV": -2.096, "slab_gap_eV": 2.547, "highest_filled_state_shares": {"Si": 0.04, "O": 0.96, "Hf": 0.0, "Pa": 0.0, "Nb": 0.0}, "lowest_empty_state_shares": {"Si": 0.0, "O": 0.12, "Hf": 0.0, "Pa": 0.85, "Nb": 0.02}, "threshold_shift_V": -0.046, "largest_force_left_eV_per_angstrom": 0.477, "dopants": {"Nb": {"effective_coordination_number": 5.32, "oxygen_bond_angstrom": 1.97, "share_of_its_oxygens_on_Si": 0.25, "share_of_its_oxygens_on_Hf": 0.42}, "Pa": {"effective_coordination_number": 5.65, "oxygen_bond_angstrom": 2.184, "share_of_its_oxygens_on_Si": 0.35, "share_of_its_oxygens_on_Hf": 0.55}}, "Si_O_Si_bridges": 41, "oxygens_on_one_Si": 15, "O_O_bonds": 0}, "structure_from_the_learned_potentials": {"cell_angstrom": [10.5, 10.5, 30.0], "elements": "Si Si O O O Si O Si Si O O Si O O Si O O O O O O Si O O Si Si Si Si O O O Si O O O O Si O Si O O O O O Si O O O Si O O Si O Si O O Si O O O Si O Si O O O O O Si O Si O Hf O Hf O O O O O O O O O Hf Hf Hf Hf O O O O O O O Hf Hf Hf O O O O O Hf Hf O O O O Hf O Hf O O O Hf O Hf Hf O Hf O O Hf O O O O Hf Hf Hf O Hf O O O O O Hf O Hf O O O Pa O O Pa O O O O O Pa Pa O O O O O O O O O Pa O Nb Pa Nb O O O", "tags": "1101001110111000010010110100001001100010000000110111110001011111001110111111111111212121212221121122212222212222121221221212122121211121211112221111111111111111111111111111", "positions_angstrom": [[7.308, 6.438, 12.106], [5.805, 7.52, 9.711], [6.332, 1.3, 5.314], [0.508, 6.334, 11.937], [5.314, 8.679, 8.521], [4.929, 1.329, 6.167], [4.261, 2.079, 11.693], [8.086, 3.63, 10.686], [2.381, 0.54, 14.013], [9.841, 3.925, 7.041], [6.84, 2.635, 11.019], [7.33, 10.323, 13.013], [2.912, 7.244, 12.38], [1.359, 10.039, 5.56], [8.41, 9.022, 7.508], [3.289, 8.158, 5.74], [5.456, 6.79, 6.537], [7.768, 5.019, 11.472], [3.045, 9.826, 7.753], [9.927, 9.384, 7.079], [4.537, 6.607, 10.115], [8.284, 3.799, 7.502], [1.669, 1.692, 10.943], [9.982, 8.601, 11.049], [10.483, 0.13, 6.205], [10.102, 7.595, 12.328], [7.74, 1.018, 6.088], [6.879, 6.454, 7.231], [4.402, 2.863, 6.247], [0.426, 1.409, 7.075], [9.928, 0.578, 10.067], [3.821, 6.833, 6.52], [3.861, 0.31, 5.477], [5.843, 3.589, 13.27], [8.019, 5.304, 15.576], [8.003, 7.577, 6.903], [0.567, 2.962, 7.467], [3.082, 6.84, 7.998], [0.177, 2.015, 10.345], [7.867, 2.301, 7.074], [8.279, 9.181, 9.1], [9.19, 0.723, 5.334], [6.716, 6.516, 8.851], [3.444, 5.372, 5.893], [4.472, 10.071, 8.526], [1.948, 3.514, 6.892], [6.286, 1.036, 13.046], [3.831, 0.232, 9.917], [2.856, 9.693, 6.123], [8.047, 2.89, 15.147], [9.522, 2.92, 11.121], [3.45, 5.806, 9.222], [6.779, 7.526, 11.028], [9.103, 4.072, 15.734], [8.104, 3.951, 9.094], [0.556, 2.949, 9.085], [3.469, 4.04, 6.843], [2.75, 0.006, 12.471], [7.447, 10.14, 6.87], [6.619, 9.097, 13.835], [5.78, 2.366, 12.236], [3.759, 0.124, 14.769], [2.085, 5.94, 11.931], [2.371, 4.82, 13.074], [3.98, 4.497, 8.348], [5.157, 0.792, 7.701], [2.368, 5.436, 10.374], [7.87, 10.11, 11.506], [3.145, 1.007, 11.172], [7.414, 4.981, 6.806], [9.033, 9.758, 10.431], [8.636, 7.066, 12.792], [7.648, 6.449, 20.551], [0.505, 10.363, 19.013], [7.677, 1.174, 20.635], [8.781, 8.275, 15.706], [7.736, 7.907, 19.135], [4.956, 0.341, 18.674], [5.872, 7.993, 17.188], [9.385, 0.072, 20.911], [2.81, 5.321, 16.616], [9.396, 2.621, 21.018], [2.413, 9.55, 24.678], [5.908, 7.859, 20.966], [2.41, 2.865, 23.152], [6.126, 3.945, 15.199], [5.91, 8.114, 23.158], [9.411, 9.153, 19.477], [4.161, 6.711, 22.672], [5.841, 5.334, 20.744], [9.412, 9.546, 24.683], [7.66, 9.233, 22.865], [2.41, 1.489, 24.625], [9.431, 7.862, 21.061], [4.178, 8.085, 19.066], [4.163, 0.2, 24.25], [2.18, 9.129, 18.903], [9.404, 3.902, 19.349], [2.411, 6.74, 24.628], [0.661, 9.233, 22.862], [0.664, 6.712, 22.671], [2.551, 7.839, 17.239], [0.661, 3.983, 22.86], [5.911, 2.866, 23.152], [7.662, 0.199, 24.251], [2.408, 4.298, 24.679], [7.659, 6.713, 22.672], [9.432, 5.368, 20.796], [4.16, 1.462, 22.668], [7.661, 5.449, 24.251], [0.663, 1.461, 22.667], [9.411, 2.865, 23.152], [4.157, 2.778, 18.955], [5.912, 4.294, 24.682], [7.769, 10.414, 18.849], [4.16, 5.449, 24.253], [7.662, 1.461, 22.668], [6.024, 9.124, 19.261], [0.662, 5.449, 24.25], [9.411, 6.736, 24.625], [0.774, 1.235, 20.539], [4.161, 3.984, 22.864], [4.443, 5.523, 18.623], [9.411, 8.115, 23.156], [2.622, 0.05, 20.379], [4.164, 9.236, 22.861], [9.411, 1.485, 24.621], [4.302, 3.023, 15.357], [2.412, 8.116, 23.155], [4.23, 1.289, 20.497], [0.662, 0.2, 24.248], [5.473, 5.688, 15.942], [4.163, 6.594, 20.527], [0.508, 5.184, 18.808], [5.91, 9.543, 24.686], [5.919, 2.639, 20.925], [9.412, 4.296, 24.679], [2.481, 5.329, 20.448], [5.988, 3.923, 19.227], [7.659, 5.077, 18.986], [0.676, 6.507, 20.514], [5.912, 1.484, 24.62], [7.662, 3.984, 22.862], [5.908, 6.735, 24.627], [7.848, 1.507, 16.996], [9.48, 0.231, 16.523], [6.19, 3.088, 17.146], [6.919, 7.307, 15.404], [4.305, 7.735, 15.132], [2.454, 2.514, 20.994], [2.738, 10.478, 17.447], [5.982, 0.011, 20.844], [0.082, 8.42, 13.62], [2.236, 3.924, 15.013], [4.166, 1.201, 16.761], [0.048, 4.275, 15.101], [1.152, 10.358, 14.809], [2.006, 2.098, 13.972], [0.507, 7.878, 19.038], [4.926, 9.096, 11.54], [8.709, 0.139, 13.867], [2.37, 7.828, 20.943], [0.593, 2.64, 19.121], [2.22, 2.732, 16.922], [2.305, 3.999, 18.674], [9.241, 3.479, 17.253], [9.885, 9.681, 14.938], [4.38, 8.543, 13.231], [4.075, 6.905, 17.107], [6.262, 6.439, 13.364], [6.239, 0.502, 16.247], [7.702, 2.522, 19.11]]}, "structure_after_r2SCAN": {"cell_angstrom": [10.5, 10.5, 30.0], "elements": "Si Si O O O Si O Si Si O O Si O O Si O O O O O O Si O O Si Si Si Si O O O Si O O O O Si O Si O O O O O Si O O O Si O O Si O Si O O Si O O O Si O Si O O O O O Si O Si O Hf O Hf O O O O O O O O O Hf Hf Hf Hf O O O O O O O Hf Hf Hf O O O O O Hf Hf O O O O Hf O Hf O O O Hf O Hf Hf O Hf O O Hf O O O O Hf Hf Hf O Hf O O O O O Hf O Hf O O O Pa O O Pa O O O O O Pa Pa O O O O O O O O O Pa O Nb Pa Nb O O O", "tags": "1101001110111000010010110100001001100010000000110111110001011111001110111111111111212121212221121122212222212222121221221212122121211121211112221111111111111111111111111111", "positions_angstrom": [[7.597, 6.153, 12.138], [5.834, 7.546, 9.841], [6.332, 1.3, 5.314], [0.79, 6.439, 12.15], [5.314, 8.679, 8.521], [4.929, 1.329, 6.167], [4.325, 2.151, 11.553], [8.196, 3.442, 10.618], [2.681, 0.607, 13.97], [9.841, 3.925, 7.041], [6.921, 2.446, 10.802], [7.571, 10.307, 12.908], [3.167, 7.437, 12.264], [1.359, 10.039, 5.56], [8.41, 9.022, 7.508], [3.289, 8.158, 5.74], [5.456, 6.79, 6.537], [8.103, 4.743, 11.569], [3.045, 9.826, 7.753], [9.927, 9.384, 7.079], [4.607, 6.496, 10.114], [8.284, 3.799, 7.502], [1.732, 1.677, 10.939], [10.118, 8.349, 10.758], [10.483, 0.13, 6.205], [10.23, 7.629, 12.209], [7.74, 1.018, 6.088], [6.879, 6.454, 7.231], [4.402, 2.863, 6.247], [0.426, 1.409, 7.075], [10.205, 0.399, 9.888], [3.821, 6.833, 6.52], [3.861, 0.31, 5.477], [6.155, 3.315, 13.104], [8.593, 5.697, 15.568], [8.003, 7.577, 6.903], [0.567, 2.962, 7.467], [3.082, 6.84, 7.998], [0.265, 1.893, 10.257], [7.867, 2.301, 7.074], [8.279, 9.181, 9.1], [9.19, 0.723, 5.334], [6.716, 6.516, 8.851], [3.444, 5.372, 5.893], [4.472, 10.071, 8.526], [1.948, 3.514, 6.892], [6.227, 0.705, 12.664], [3.871, 0.204, 9.926], [2.856, 9.693, 6.123], [8.406, 3.291, 14.839], [9.553, 2.631, 11.07], [3.494, 5.82, 9.188], [6.899, 7.153, 11.134], [9.512, 4.358, 15.489], [8.104, 3.951, 9.094], [0.556, 2.949, 9.085], [3.469, 4.04, 6.843], [2.991, 0.031, 12.418], [7.447, 10.14, 6.87], [6.929, 8.962, 13.596], [5.885, 2.196, 12.016], [4.105, 0.235, 14.643], [2.334, 6.09, 11.856], [2.84, 4.969, 12.907], [3.98, 4.497, 8.348], [5.157, 0.792, 7.701], [2.354, 5.553, 10.317], [8.29, 10.065, 11.512], [3.214, 1.056, 11.101], [7.414, 4.981, 6.806], [9.259, 9.643, 10.294], [8.864, 6.964, 12.78], [8.073, 6.659, 20.2], [0.931, 10.56, 18.678], [8.096, 1.375, 20.276], [9.199, 8.563, 15.691], [8.164, 8.086, 18.759], [5.366, 0.497, 18.338], [6.246, 8.34, 16.868], [9.804, 0.284, 20.534], [3.172, 5.618, 16.349], [9.796, 2.836, 20.667], [2.847, 9.784, 24.311], [6.325, 8.087, 20.587], [2.844, 3.099, 22.785], [6.474, 4.219, 14.828], [6.344, 8.348, 22.791], [9.826, 9.364, 19.088], [4.595, 6.945, 22.305], [6.272, 5.561, 20.391], [9.846, 9.78, 24.316], [8.094, 9.467, 22.498], [2.844, 1.723, 24.258], [9.861, 8.094, 20.684], [4.57, 8.228, 18.68], [4.597, 0.434, 23.883], [2.592, 9.349, 18.561], [9.832, 4.111, 19.029], [2.845, 6.974, 24.261], [1.095, 9.467, 22.495], [1.098, 6.946, 22.304], [2.937, 8.201, 16.81], [1.095, 4.217, 22.493], [6.345, 3.1, 22.786], [8.096, 0.433, 23.884], [2.842, 4.532, 24.312], [8.093, 6.947, 22.305], [9.846, 5.59, 20.46], [4.594, 1.696, 22.302], [8.095, 5.683, 23.884], [1.097, 1.695, 22.3], [9.845, 3.099, 22.785], [4.6, 2.915, 18.594], [6.346, 4.528, 24.314], [8.166, 10.616, 18.473], [4.594, 5.683, 23.886], [8.096, 1.695, 22.301], [6.45, 9.309, 18.871], [1.096, 5.683, 23.883], [9.845, 6.97, 24.258], [1.192, 1.422, 20.19], [4.595, 4.218, 22.497], [4.755, 5.653, 18.37], [9.845, 8.349, 22.789], [3.038, 0.291, 20.05], [4.598, 9.47, 22.494], [9.845, 1.719, 24.254], [4.627, 3.395, 15.122], [2.846, 8.35, 22.788], [4.689, 1.461, 20.15], [1.096, 0.434, 23.881], [5.968, 5.915, 15.948], [4.581, 6.801, 20.191], [0.966, 5.365, 18.539], [6.344, 9.777, 24.32], [6.351, 2.86, 20.563], [9.846, 4.53, 24.312], [2.876, 5.58, 20.221], [6.399, 4.148, 18.877], [8.087, 5.263, 18.662], [1.085, 6.744, 20.168], [6.346, 1.718, 24.253], [8.096, 4.218, 22.495], [6.342, 6.969, 24.26], [8.22, 1.797, 16.666], [9.912, 0.634, 16.284], [6.586, 3.327, 16.823], [7.354, 7.436, 15.319], [4.718, 7.771, 14.788], [2.894, 2.786, 20.593], [3.113, 10.827, 17.214], [6.408, 0.224, 20.506], [0.03, 8.799, 13.276], [2.576, 4.117, 14.812], [4.56, 1.487, 16.517], [0.436, 4.523, 14.796], [1.501, 10.307, 14.712], [2.324, 2.164, 13.95], [0.928, 8.08, 18.65], [5.276, 8.797, 11.074], [8.715, 0.413, 13.928], [2.785, 8.09, 20.57], [1.017, 2.841, 18.812], [2.652, 3.023, 16.705], [2.757, 4.183, 18.53], [9.687, 3.645, 16.947], [10.127, 9.919, 14.788], [4.675, 8.703, 12.936], [4.384, 7.127, 16.762], [6.717, 5.95, 13.522], [6.575, 0.84, 15.914], [8.119, 2.719, 18.745]]}, "run_times": ["melt and quench of 2 cells with the learned potential PET-MAD, 64 runs (172 atoms): 2,257 to 5,533 s each on 4 vCPUs (AMD EPYC, Intel Xeon).", "r²SCAN relaxation, 128 runs (172 atoms): 308 to 2,374 s each on 16 vCPUs (AMD EPYC, Intel Xeon).", "HSE06 single point, 4 runs (172 atoms): 555 to 691 s each on 16 vCPUs (AMD EPYC)."]}